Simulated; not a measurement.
{"formula": "Cr(SO4)F", "space_group": "C2/c", "property": "relaxed structure and formation energy", "method": {"name": "r²SCAN+U (U = 1 eV on Cr)", "program": "dft", "known_error": "On oxides and halides with a U in our tests, it missed measured formation enthalpies by 0.03 eV per atom and volumes by 1% on average. Its competing phases and elements may have used any of our builds. Put on one zero, their energies agreed within 0.13 meV per atom in nine of ten, but about one magnetic run in fifty ended in another state."}, "notes": ["A learned potential took the relaxation's first steps, and DFT finished it. No distortion of lower symmetry was looked for, except any that an order of spins or orbitals brings, so the crystal may be unstable against one.", "The hull is built from a list of measured and predicted phases of these elements, in the same method. Most of those were relaxed by a learned potential and then loosely by DFT, which in a few left the potential's cell as it was.", "The energies of the metals with a U, and of O₂, F₂ and Cl₂, each have a shift that is fitted to measured formation enthalpies.", "In our tests on fluorides of Cr and Co, the method favoured the metal's higher valence by about 0.2 eV per metal atom, which bears on the energy above the hull.", "A label such as O1 counts that element's sites, in the structure's order.", "In our tests on oxides, the gap in r²SCAN with a U missed measured ones by 0.5 eV on average, and was about as often too wide as too narrow.", "r²SCAN+U can choose the wrong magnetic order, or give one to a crystal that really has none."], "caution": "Some of these results are doubtful; see the notes after them.", "structure": {"cell": {"a": 7.241, "b": 7.049, "c": 7.232, "beta": 119.74}, "sites": [["Cr", "4c", 0.25, 0.25, 0], ["S", "4e", 0, 0.1339, 0.25], ["O", "8f", 0.0982, 0.2609, 0.1619], ["O", "8f", 0.1642, 0.0163, 0.4221], ["F", "4e", 0, 0.6636, 0.25]], "relaxed_in": "r²SCAN+U (U = 1 eV on Cr)", "before_relaxation": {"source": "a calculated one, made by putting other elements into a structure from the Materials Project or the Crystallography Open Database and relaxing it with the learned potential PET-OMat", "space_group": "C2/c", "cell": {"a": 7.322, "b": 7.282, "c": 7.364, "beta": 119.38}, "sites": [["Cr", "4c", 0.25, 0.25, 0], ["S", "4e", 0, 0.1255, 0.25], ["O", "8f", 0.0898, 0.2499, 0.1554], ["O", "8f", 0.1685, 0.0112, 0.414], ["F", "4e", 0, 0.6641, 0.25]]}}, "values": {"formation_energy_eV_per_atom": -2.036, "energy_above_hull_meV_per_atom": 0, "band_gap_eV": 3.11, "gap_is_direct": false, "least_direct_gap_eV": 3.17, "density_g_per_cm3": 3.46, "volume_Å3_per_atom": 11.45, "magnetic_order": "antiferromagnetic", "kind_of_order_is_decided_in_this_method": true, "net_moment_μB_per_formula_unit": 0.0, "dimensions_of_bonding": 3, "is_polar": false, "nearest_neighbours_Å": {"S–O": 1.47, "Cr–F": 1.92}, "neighbours": {"Cr": "2 F at 1.92 Å and 4 O at 1.97 Å [CrF₂O₄ octahedron]", "S": "4 O (2 at 1.47 and 2 at 1.48 Å)", "O1": "1 S at 1.47 Å and 1 Cr at 1.97 Å (S–O–Cr 140°)", "O2": "1 S at 1.48 Å and 1 Cr at 1.97 Å (S–O–Cr 142°)", "F": "2 Cr at 1.92 Å (143° apart)"}, "shortest_distances_of_other_pairs_Å": {"Cr–Cr": 3.63}, "lowest_mixture_of_other_formulas": [{"formula": "Cr2(SO4)3", "space_group": "R-3", "share_of_atoms": 0.809, "formation_energy_eV_per_atom": -1.794}, {"formula": "CrF3", "space_group": "R-3c", "share_of_atoms": 0.191, "formation_energy_eV_per_atom": -3.044, "structure_is_from": "the Materials Project"}], "energy_above_that_mixture_meV_per_atom": -5}, "notes_on_the_results": {"notes": ["Through its 4 O and 2 F, Cr shares corners with 2 Cr (Cr–F–Cr 143°) and 4 S. Through its 4 O, S shares corners with 4 Cr.", "The formation energy is relative to Cr's fitted energy, orthorhombic S₈, O₂'s fitted energy and F₂'s fitted energy.", "Another structure of this formula, one from OQMD in space group P-1, lies 4 meV per atom below the crystal, which counts as a tie, and its volume is about 2% larger.", "In rougher runs, whose k-points may differ, another magnetic order lies only 2.3 meV per Cr above the one that is given, and has a gap in r²SCAN+U that is about 0.4 eV narrower.", "Occupations of the d shells' natural orbitals, out of 1 for each spin, with U = 1 eV on Cr: Cr, majority 0.97 × 3, 0.27, 0.24 and minority 0.22, 0.20, 0.09, 0.08 × 2.", "The band gap is indirect, from the zone-boundary point k = (0.5, 0.5, 0) to Γ. The least direct gap lies at the zone-boundary point k = (0, 1, 0). Here k is in the reciprocal axes of the conventional cell."]}, "run_times": {"relaxation_and_ground_state": ["r²SCAN+U single point, 16 runs: from 8 s (14 atoms, 48 k-points, spin-polarised, light settings) to 66 s (14 atoms, 243 k-points, spin-polarised) on 4 vCPUs, summing to 5.6 min.", "r²SCAN+U relaxation (14 atoms, 64 k-points, spin-polarised, 7 steps): 38 s on 4 vCPUs (AMD EPYC).", "r²SCAN+U single point with band energies, 3 runs (14 atoms, 243 k-points, spin-polarised): from 57 s (bands at 17 k-points) to 86 s (bands at 186 k-points) on 4 vCPUs, summing to 3.5 min.", "Together these used 39 vCPU-minutes."]}}